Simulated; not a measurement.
{"formula": "ZnGaON", "space_group": "Pmc2_1", "property": "elastic stiffness", "method": {"name": "r²SCAN, from the stresses under strains of about 1% with the atoms relaxed, at 0 K", "program": "dft", "known_error": "In our tests of r²SCAN on semiconductors and insulators without moments, the bulk modulus was typically 6% from the measured one (167 crystals), and the shear modulus 4%, mostly too high (57)."}, "notes": ["The constants are the independent ones, in Voigt's notation, with x along a and y in the plane of a and b.", "The first three moduli are a polycrystal's, as Hill's means of Reuss's and Voigt's bounds, and they give the sound speeds and the Debye temperature. The hydrostatic bulk modulus is a single crystal's, in the limit of zero pressure. The minimum conductivity is Cahill's estimate of what vibrations alone would carry in the same solid fully disordered, at high temperature, and isn't the crystal's.", "An elastically stable crystal can still have unstable vibrations.", "The remaining notes are on the crystal's structure and ground state.", "The gap of an oxide of Zn, Cd, In or tetravalent Sn in r²SCAN is often half the real one."], "structure": {"cell": {"a": 3.227, "b": 5.541, "c": 5.229}, "sites": [["Zn", "2a", 0, 0.175, 0], ["Ga", "2b", 0.5, 0.3482, 0.4839], ["O", "2a", 0, 0.1805, 0.6009], ["N", "2b", 0.5, 0.3368, 0.1234]], "relaxed_in": "r²SCAN", "starting_structure": "a calculated one from the Materials Project"}, "values": {"bulk_modulus_GPa": 160, "shear_modulus_GPa": 66.3, "young_modulus_GPa": 175, "poisson_ratio": 0.32, "elastically_stable": true, "elastic_constants_GPa": {"C11": 267, "C12": 127, "C13": 100, "C22": 254, "C23": 89.5, "C33": 290, "C44": 47.9, "C55": 60.3, "C66": 67.3}, "density_g_per_cm3": 5.86, "hydrostatic_bulk_modulus_GPa": 160, "bulk_modulus_bounds_GPa": [160, 160], "shear_modulus_bounds_GPa": [64.5, 68.1], "universal_anisotropy_index": 0.28, "bulk_over_shear_modulus": 2.42, "young_moduli_along_x_y_z_GPa": [192, 187, 243], "linear_compressibilities_along_x_y_z_per_TPa": [1.89, 2.26, 2.1], "longitudinal_sound_speed_km_per_s": 6.51, "transverse_sound_speed_km_per_s": 3.36, "mean_sound_speed_km_per_s": 3.76, "debye_temperature_K": 494, "minimum_lattice_thermal_conductivity_W_per_m_K": 1.4}, "ground_state": {"method": "r²SCAN", "program": "dft", "energy_above_hull_meV_per_atom": 76, "magnetic_order": "none"}, "notes_on_the_results": {"notes": ["The remaining notes are on the crystal's structure and ground state.", "The crystal lies 76 meV per atom above another structure of this formula, one from our own calculations in space group P3m1."]}, "run_times": {"this_property": ["r²SCAN relaxation in a fixed cell for the elastic constants, 4 runs (8 atoms, 540 k-points): from 12 s (5 steps) to 22 s (4 steps) on 16 vCPUs (AMD EPYC), summing to 59 s.", "r²SCAN relaxation in a fixed cell for the elastic constants, 3 runs (8 atoms, 540 k-points): from 25 s to 39 s (both of those: 4 steps) on 4 vCPUs, summing to 95 s.", "Together these used 22 vCPU-minutes."]}}